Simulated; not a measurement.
{"formula": "Tl4CePu3S8", "space_group": "R-3m", "property": "orbital make-up of the electronic states", "method": {"name": "r²SCAN+rVV10, with Löwdin's projections of the states", "program": "our DFT code", "known_error": "In our tests on 61 crystals, our DFT code and VASP agreed within 0.05 eV on a centre and 1 point on a share nine times in ten, but another choice of orbitals often changes a share by 10 to 60% of itself, and typically moves a centre by 0.1 eV, or by 0.3 for an early metal's d and 0.7 for a metal's p."}, "notes": ["Our DFT code projects the states on free atoms' orbitals, made orthogonal by Löwdin's method, and our own script averages over energy, so counts and shares are approximate.", "The remaining notes are on the crystal's structure and ground state.", "r²SCAN leaves the 4f electron of trivalent Ce at the Fermi level, which can make an insulator a metal. A partly filled 4f shell has several states in r²SCAN, and a calculation can end in one that is up to 0.1 eV per atom above the lowest.", "A partly filled 5f shell has several states in r²SCAN, and a calculation can end in one that is up to 0.1 eV per atom above the lowest, with another gap and another ranking of the magnetic orders.", "r²SCAN puts the filled 5f levels of plutonium too high and the empty ones too low, so the real gap may be much wider than r²SCAN's.", "r²SCAN+rVV10 can choose the wrong magnetic order, or give one to a crystal that really has none."], "caution": "The crystal's structure or ground state is in some doubt; see the notes after the results.", "structure": {"cell": {"a": 8.258, "c": 22.102}, "sites": [["Tl", "3a", 0, 0, 0], ["Tl", "9e", 0.5, 0, 0], ["Ce", "3b", 0, 0, 0.5], ["Pu", "9d", 0.5, 0, 0.5], ["S", "6c", 0, 0, 0.2333], ["S", "18h", 0.1649, 0.8351, 0.0988]], "relaxed_in": "r²SCAN+rVV10", "starting_structure": "a calculated one from the Alexandria database"}, "values": {"filled_shells": null, "shares_of_the_band_edges_percent": null}, "ground_state": {"method": "r²SCAN+rVV10", "program": "our DFT code", "energy_above_hull_meV_per_atom": 0, "magnetic_order": "ferromagnetic", "kind_of_order_is_decided_in_this_method": false}, "notes_on_the_results": {"notes": ["A run for this analysis departs from the ground state's: the bands overlap by at least 0.15 eV where they had a gap of 0.32, though this report still divides filled states from empty ones at the valence-band top. So one of the two isn't converged, or they are in different states. For that reason its figures, which follow, don't count as the crystal's values. Filled states per atom, of the shells that this analysis covers, with their centre, and in brackets their mean energies around the 10% and the 90% mark: Tl 6s, 1.9 electrons at −5.62 eV (−7.16 to −2.47); Tl 6p, 0.9 electrons at −5.39 eV (−13.28 to −2.88); Ce 5d, 1.8 electrons at −4.84 eV (−12.84 to −2.41); Ce 4f, 2.1 electrons at −0.27 eV (−2.21 to −0.05); Pu 6d, 2.0 electrons at −5.75 eV (−13.52 to −2.62); Pu 5f, 5.6 electrons at −1.35 eV (−2.79 to −0.72); S 3p, 4.5 electrons at −3.67 eV (−5.17 to −2.55). Energies are from the valence-band top, and states are counted down to −12 eV, or −17 for Tl 6s, Tl 6p, Ce 5d, Pu 6d and S 3p. A shell may have gaps between its marks, and a little weight in a distant band can pull either one far out. The d shells of Ce and Pu are wide enough to take in part of their neighbours' states, so their counts can be too high. In reality the 5f states of Pu are much changed by spin–orbit coupling and by correlation, which are left out, so their figures are only a rough guide.", "A run for this analysis departs from the ground state's: the bands overlap by at least 0.15 eV where they had a gap of 0.32, though this report still divides filled states from empty ones at the valence-band top. So one of the two isn't converged, or they are in different states. For that reason its figures, which follow, don't count as the crystal's values. States within 0.3 eV of the valence-band top: 61% Ce 4f, 29% Pu 5f, 4% Pu 6d, 2% S 3p, 2% Tl 6p and 1% Ce 5d. The highest filled state itself is 83% Ce 4f, 9% Pu 5f and 8% S 3p. The d shell of Pu is wide enough to take in part of its neighbours' states, so its share can be too high. States within 0.3 eV of the conduction-band bottom: 62% Pu 5f, 26% Ce 4f, 5% S 3p, 3% Pu 6d and 2% Tl 6p. The lowest empty state itself is 81% Ce 4f, 11% Pu 5f, 4% Pu 6d, 2% S 3p, 1% Tl 6p and 1% Ce 5d. The analysis covers only Tl 6s, Tl 6p, Ce 5d, Ce 4f, Pu 6d, Pu 5f and S 3p, so any other shell, such as the s of Ce and Pu, counts among the other orbitals, however large its part. The other spin's edge lies 1.20 eV below the top and 0.82 eV above the bottom. The top and the bottom have the same spin. In reality the 5f states of Pu are much changed by spin–orbit coupling and by correlation, which are left out, so their figures are only a rough guide.", "The remaining notes are on the crystal's structure and ground state.", "The ground state's moments on plutonium are the spins alone, without the orbital moments that spin–orbit coupling brings. The real moments on plutonium, and their order, may be quite different, or they may vanish.", "The magnetic order is undecided, since the lowest states are too close to rank with confidence."]}, "run_times": {"this_property": ["Our DFT code, r²SCAN+rVV10 single point with density of states, 2 runs (16 atoms, 8×8×8 k-mesh for the density of states, spin-polarised): 4.4 min (5×5×5 k-mesh) and 4.5 min (6×6×6 k-mesh) on 16 vCPUs (Intel Xeon)."]}}